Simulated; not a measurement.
{"title": "A matched pair for the selective deposition of Mo: MoCl₅, with no inhibitor, on TiC(100) and on SiO₂", "precursor": "MoCl₅ [molybdenum pentachloride]", "co-reactant": "H₂ [hydrogen]", "series": ["Selective deposition: MoCl₅ [molybdenum pentachloride], with no inhibitor, on two surfaces. The first is each member in turn, and the second is amorphous SiO₂ with 4.1 OH per nm²", "Selective deposition: each precursor, with no inhibitor, on two surfaces. The first is bare TiC(100), and the second is amorphous SiO₂ with 4.1 OH per nm²"], "method": "Plane-wave PAW DFT, on periodic slabs. Learned potentials quenched any glass and proposed the poses and paths, and r²SCAN+rVV10 refined the lowest, so it gives the structures, bond lengths and charges. The other functionals' energies are single points on those structures, with hybrids only where the slab has a gap. A lower pose or path may exist, and only a few sorts of first reaction were searched.", "known_errors": "Such calculations failed our test of whether they predict a measured selectivity. A kinetic rule, which we fixed beforehand, turned their energies into a call of growth on one surface, on the other, or with no selectivity. It was right for 22 of 50 published cases (44%), where always saying “no selectivity” is right for 25. Of the 25 selective cases it got 6 and had 3 backwards, and it called 9 of the other 25 selective. Where all the functionals agreed it was right for 19 of 38. On 24 further cases it got 11, as does that same guess. This tests the slabs, the energies and that rule together, and says nothing of any one energy's accuracy. The simpler comparisons of rates that are given here weren't tested themselves, and neither they nor the methods' agreement should be read as a forecast of whether or where a film grows. Each surface is one small, ideal patch, which is taken to stay as it is. A rate is that of the most reactive site that was found, however scarce, so a face with few such sites can seem as reactive as one with many. Steps, grain boundaries, dirt, later reactions, the precursor's decomposition in the gas and the growth of nuclei are left out, so a ratio of first steps' rates isn't a film's selectivity. This method's transition states missed our check against measurements: r²SCAN+rVV10 put 18 of 19, mostly of small molecules on silicon and metals, lower against the gas than experiments do, and was off by 0.38 eV on average (76% of their mean size, or 3.7 decades in a rate at 250 °C), and rev-vdW-DF2 by 0.30 eV (59%). A second check judged r²SCAN+rVV10's mean errors by pass marks that we fixed beforehand. Its measurements are mostly of small molecules, and its desorptions mostly of weakly bound ones, near 200 K. The 55 free-energy barriers to desorption from metals were 22% off, mostly too high, which passes, but is no better than guessing one value for all (rev-vdW-DF2 was 30% off, mostly too low, and misses). Without Au and Ag r²SCAN+rVV10's error is 32%, which would miss. The 31 on bare oxides and graphite were 18% off, which passes (rev-vdW-DF2 was 29% off, and misses). The 20 prefactors of desorption were 1.5 decades off, mostly too high, which only just passes, but is no better than guessing one value for all. The 16 free-energy barriers to a first reaction on metals were 26% off, mostly too low, which misses (rev-vdW-DF2 was 26% off, mostly too low, and misses). The 14 free-energy barriers to a layer's decomposition on metals were 51% off, mostly too high, which misses, and is no better than guessing one value for all (rev-vdW-DF2 was 50% off, and misses). The worst was four times too high, in a perfect layer that left its fragments no free site, and 3 more layers gave no value. The 10 chances that a precursor reacts at a collision were 4.2 decades off, too high in 8, which misses, and is no better than guessing one value for all (rev-vdW-DF2 was 4.0 decades off, too high in 8, and misses). About half of those references are our estimates from the dose that saturates a face, whereas the calculation is for its best site. The 12 chances that H₂ or CH₄ reacts at a collision with a metal were 1.6 decades off, too high in 12, which passes (rev-vdW-DF2 was 1.0 decades off, too high in 10, and passes). The 43 full layers' densities were 27% off, which misses. On metals the outcome was right for 42 of 43 molecules that react on heating, and 18 of 27 that leave whole, which misses. Another 5 of its slowest cases hadn't ended. No rate was checked for a precursor of Mo, Ru or Hf, on a native oxide, or for any precursor on a layer. The SiO₂ slab isn't in its lowest form. The values here count from the slab as it was prepared, unless they say otherwise.", "definitions": "Energies are electronic ones, in eV, with no zero-point term. A binding energy, a top and a reaction energy count from the surface and the molecule apart, and are negative where they lie lower. A reaction's top is its highest saddle, or what stands in for one, and its products may lie higher still. Its barrier is that top above the whole molecule's bound state, as it's given. No barrier was searched between that state and the gas or a path's start, so the desorption barrier is taken as the binding's size. A reaction's values are those of the site where its path was followed, and its product may lie lower at another. A table of the fastest reaction's rates takes each method's own fastest at each temperature. A star marks what is bound to the surface, and ·H a molecule or ligand that has taken up a hydrogen.", "rates": {"about": "Rates are by transition-state theory, from each named method's energies on r²SCAN+rVV10's structures, with a value for each temperature. The spread is the range of the methods' logarithms. rev-vdW-DF2 and optB88-vdW are close kin, so their agreement shows little. Gases are ideal, with their translation, rigid rotation, symmetry number and spin. Calculated vibrations are r²SCAN+rVV10's harmonic ones, of the whole molecule and of the surface's light atoms that it engages. A small imaginary one counts as real, and any under 50 cm⁻¹ is raised to that. Estimated vibrations come from a rule of ours, which turns a gas's rigid motions into soft vibrations and is fitted to calculated ones, so their prefactors are only typical ones. On 919 calculated states, most of them outside that fit, it misses the free energy's thermal part by 12% on average (about 13-fold in a rate at 280 °C), and by far more with bulky ligands, so it's shifted to match a like calculated state where there is one. Where H₂ meets a precursor's fragment, the estimate for a top or an added product is instead the median of the like calculated ones, which misses those by 7% on average. Every site is taken to cover 0.2 nm², to match the calculated one, to ignore its neighbours and to trap each molecule that strikes it while it's empty. Desorption follows from that by detailed balance. “At once” marks a constant over kT/h, about 10¹³ s⁻¹, where this theory fails and no spread is given. A reaction's rate is how fast an unreacted site is converted for good, if that were its only reaction. A product can fall back until its by-product leaves, or until a further step uses it up, which is assumed to take a second. Only the time that a site spends unreacted is counted, so a rate can exceed that step's. The rate includes the wait for a molecule, so it can't exceed the collisions, and methods that all reach that limit may still differ on the barrier. Tunnelling, other conformers and a weakly bound molecule's free gliding are left out, so the spread isn't the whole error. These are single steps on an ideal face, and not rates of growth.", "celsius": [250, 400, 550], "pressures_Pa": {"precursor": 10, "co-reactant": 100}}, "surfaces": {"TiC(100)": {"is": "bare TiC(100)", "work_function_eV": {"r²SCAN+rVV10": 4.5}}, "SiO₂": {"is": "amorphous SiO₂ with 4.1 OH per nm²", "note": "This is one patch of 1.5 nm² of one glass, whose sites differ from each other and from other patches'. It has strained small rings, and hollows about 5 Å deep.", "slab's_band_edges_from_the_vacuum_eV": {"r²SCAN+rVV10": {"highest_filled": -8.15, "lowest_empty": -1.93}, "HSE06-D3(BJ)": {"highest_filled": -9.09, "lowest_empty": -1.75}}}}, "precursor_on_the_clean_surfaces": {"TiC(100)": {"cell": "1.21 nm², 104 atoms before the gas, 3×3 k-points and 510 eV", "whole_molecule": {"held_by": "1 bond between its Mo and the face's C and 4 bonds between its Cl and the face's Ti", "shortest_distances_Å": {"its Mo to the face's C": 2.03, "its Cl to the face's Ti": 2.45}, "its_most_stretched_bond": "Mo–Cl, by 8%", "bader_charge_of_the_bound_molecule_e": -0.96, "binding_energy_eV": {"r²SCAN+rVV10": -4.36, "rev-vdW-DF2": -4.02, "optB88-vdW": -4.14, "spread": "0.34 eV (8%)"}, "vibrations": "calculated", "desorption": {"log10_prefactor_per_second_at_400_C": 19.2, "log10_rate_constant_per_second": {"r²SCAN+rVV10": [-21.5, -12.4, -6.7], "rev-vdW-DF2": [-18.2, -9.8, -4.6], "optB88-vdW": [-19.4, -10.8, -5.3], "spread": [3.3, 2.6, 2.1]}}}, "fastest_reaction_by_r²SCAN+rVV10_at_400_C": {"equation": "MoCl₅ → MoCl₄* + Cl*", "doubts": ["Some of these results are doubtful; see the notes after them."], "sort": "scission of its Mo–Cl bond", "lengths_at_its_top_Å": {"Mo–Cl, parting": 3.36}, "bader_charge_of_the_gas's_atoms_at_its_end_e": -1.22, "barrier_eV": {"r²SCAN+rVV10": 1.05, "rev-vdW-DF2": 1.0, "optB88-vdW": 0.98, "spread": "0.07 eV (7%)"}, "top_eV": {"r²SCAN+rVV10": -3.32, "rev-vdW-DF2": -3.01, "optB88-vdW": -3.16, "spread": "0.31 eV (9%)"}, "reaction_energy_eV": {"r²SCAN+rVV10": -4.68, "rev-vdW-DF2": -4.28, "optB88-vdW": -4.45, "spread": "0.40 eV (9%)"}, "vibrations": "calculated", "log10_prefactor_per_second_at_400_C": 13.0, "notes_on_the_results": {"doubts": ["By r²SCAN+rVV10 at 400 °C its product mostly falls back, so its rate rests on the assumed further step, and would be higher if that is quicker."]}}, "log10_rate_of_the_fastest_reaction_per_site_per_second": {"r²SCAN+rVV10": [2.6, 2.4, 1.9], "rev-vdW-DF2": [2.5, 2.0, 1.7], "optB88-vdW": [2.8, 2.3, 1.9], "spread": [0.3, 0.4, 0.2]}}, "SiO₂": {"cell": "1.45 nm², 101 atoms before the gas, 1×1 k-points and 540 eV", "whole_molecule": {"held_by": "1 bond between its Mo and the face's O and 1 hydrogen bond between its Cl and the face's H", "shortest_distances_Å": {"its Mo to the face's O": 2.28, "its Cl to the face's H": 2.11}, "bader_charge_of_the_bound_molecule_e": -0.04, "binding_energy_eV": {"r²SCAN+rVV10": -1.08, "rev-vdW-DF2": -0.9, "optB88-vdW": -1.18, "HSE06-D3(BJ)": -1.15, "spread": "0.28 eV (26%)"}, "vibrations": "calculated", "desorption": {"log10_prefactor_per_second_at_400_C": 17.6, "log10_rate_constant_per_second": {"r²SCAN+rVV10": [8.3, 10.4, 11.7], "rev-vdW-DF2": [10.0, 11.7, 12.8], "optB88-vdW": [7.4, 9.7, 11.1], "HSE06-D3(BJ)": [7.6, 9.9, 11.3], "spread": [2.6, 2.0, 1.7]}}}, "fastest_reaction_by_r²SCAN+rVV10_at_400_C": {"equation": "O–H* + MoCl₅ → O–MoCl₄* + HCl", "doubts": ["Some of these results are doubtful; see the notes after them."], "sort": "exchange of its Cl with the face's O–H", "lengths_at_its_top_Å": {"O–H, parting": 1.83, "H–Cl, forming": 1.31, "Mo–O, forming": 1.96}, "barrier_eV": {"r²SCAN+rVV10": 0.66, "rev-vdW-DF2": 0.6, "optB88-vdW": 0.56, "HSE06-D3(BJ)": 0.64, "spread": "0.10 eV (15%)"}, "reaction_energy_with_the_by_product_in_the_gas_eV": {"r²SCAN+rVV10": -0.2, "rev-vdW-DF2": -0.15, "optB88-vdW": -0.4, "HSE06-D3(BJ)": -0.35, "spread": "0.25 eV (125%)"}, "the_same_with_the_product_settled_to_a_lower_form_which_the_rates_do_not_use_eV": {"r²SCAN+rVV10": -0.67, "rev-vdW-DF2": -0.5, "optB88-vdW": -0.65, "HSE06-D3(BJ)": -0.72, "spread": "0.22 eV (33%)"}, "desorption_barrier_of_the_by_product_eV": {"r²SCAN+rVV10": 0.34, "rev-vdW-DF2": 0.31, "optB88-vdW": 0.4, "HSE06-D3(BJ)": 0.37, "spread": "0.09 eV (26%)"}, "vibrations": "calculated", "log10_prefactor_per_second_at_400_C": 13.3, "notes_on_the_results": {"doubts": ["Another proposed path, which might be lower, came to nothing in DFT."]}}, "log10_rate_of_the_fastest_reaction_per_site_per_second": {"r²SCAN+rVV10": [3.1, 2.3, 1.8], "rev-vdW-DF2": [1.6], "optB88-vdW": [4.1, 3.7, 3.1], "HSE06-D3(BJ)": [3.8, 3.0, 2.4]}, "other_reactions": [{"equation": "MoCl₅ → MoCl₄* + Cl*", "no_result": "DFT followed it, but its top, its product or its rate was unsound, so its values are left out. As calculated it wasn't clearly faster than those that are given, though it might be."}]}}, "co_reactant_on_the_clean_surface": {"TiC(100)": {"cell": "1.21 nm², 104 atoms before the gas, 3×3 k-points and 510 eV", "whole_molecule": {"held_by": "no bond or hydrogen bond, going by distances", "shortest_distances_Å": {"its H to the face's Ti": 2.24}, "bader_charge_of_the_bound_molecule_e": -0.02, "binding_energy_eV": {"r²SCAN+rVV10": -0.16, "rev-vdW-DF2": -0.13, "optB88-vdW": -0.13, "spread": "0.03 eV (19%)"}, "vibrations": "calculated", "desorption": {"log10_rate_constant_per_second": {"r²SCAN+rVV10": ["at once", "at once", "at once"], "rev-vdW-DF2": ["at once", "at once", "at once"], "optB88-vdW": ["at once", "at once", "at once"]}}}, "fastest_reaction_by_r²SCAN+rVV10_at_400_C": {"equation": "H₂ → H* + H*", "doubts": ["Some of these results are doubtful; see the notes after them."], "sort": "scission of its H–H bond", "lengths_at_its_top_Å": {"H–H, parting": 1.22}, "bader_charge_of_the_gas's_atoms_at_its_end_e": -0.03, "reaction_energy_eV": {"r²SCAN+rVV10": -1.02, "rev-vdW-DF2": -0.8, "optB88-vdW": -0.74, "spread": "0.28 eV (27%)"}, "vibrations": "calculated", "log10_prefactor_per_second_at_400_C": 11.7, "notes_on_the_results": {"doubts": ["Its reaction energy is that of a lower form of the product, to which no way was calculated."]}}}}, "comparison": {"about": "These are calculated steps on ideal slabs, and no forecast of whether or where a film grows, even where the methods agree. A rule that we built on such steps called 22 of 50 published cases of selective deposition rightly (44%), where always saying “no selectivity” gets 25. What follows comes from the same states as the rates above. The precursor's uptake is how often an empty site gains it for at least a second. Where the bound molecule stays that long, every collision is assumed to count, less any that a calculated saddle before that state turns back. Otherwise it's the collisions times the chance of its likeliest reaction that leaves its central atom there. It has a range where a product can fall back or carry that atom off, or where the whole molecule, if it ignored its neighbours, would fill most sites but leaves within a second, as the further step that uses that state up takes a second or no time. Where r²SCAN+rVV10 has a by-product leave within that second, its calculated exit is the further step, and gives no range.", "log10_of_the_precursor's_uptake_on_TiC(100)_over_that_on_SiO₂": {"r²SCAN+rVV10": [1.0, 1.8], "rev-vdW-DF2": [2.0, 2.5, 2.8], "optB88-vdW": [0.0, 0.4, 1.0]}, "at_400_C": "By r²SCAN+rVV10, on TiC(100) the precursor binds by 4.4 eV and stays, and is assumed to be taken up at every collision, which is an upper limit, as any barrier on its way in is left out. On SiO₂ the precursor is taken up by reacting (O–H* + MoCl₅ → O–MoCl₄* + HCl), at about 10^2 s⁻¹. On SiO₂ that reaction may have an easier way than the one that is given, so the rate may be too low. Its calculated uptake is at least tenfold faster on TiC(100) by r²SCAN+rVV10 and rev-vdW-DF2, but within tenfold on the two by optB88-vdW. It's over 1 s⁻¹ on both by all 3 methods."}, "run_times": {"about": "Measured hours of all the calculations that this pair draws on, most of which other records share. A card is a GPU.", "programs": ["dft", "dft", "PET-MAD-S 1.6.0", "simple-dftd3 1.7"], "r²SCAN+rVV10": {"core_hours": 517.39}, "rev-vdW-DF2": {"core_hours": 44.07}, "optB88-vdW": {"core_hours": 25.33}, "HSE06-D3(BJ)": {"core_hours": 6.76, "card_hours": 0.06}, "ωB97M-V": {"core_hours": 2.57}, "searches, and other runs": {"core_hours": 98.26, "card_hours": 0.05}}}